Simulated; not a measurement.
{"formula": "BiMnO3", "space_group": "C2/c", "property": "surface energy and work function", "of": {"face": "(0 0 1)", "terminations": ["BiO, with O at 0.37 Å beneath it as cut", "O, with Mn at 0.85 Å beneath it as cut"]}, "method": {"name": "r²SCAN on a slab", "program": "dft", "known_error": "In our r²SCAN tests on four faces of Fe and Ni, work functions were 0.25 to 1.0 eV too low, and Fe's mean surface energy matched measurement; other magnets' are untested."}, "notes": ["The slab was started in the crystal's magnetic order, and no other was tried at the face.", "The surface stress is rough: in our test on one face of a metal, it went from 0.8 to 1.9 N/m with the mesh and the thickness.", "The moments are sizes, for each element's outermost atoms, however deep those lie. Each is within a sphere whose radius is about 0.4 of its atom's shortest bond, so a change in that bond at the face changes the value by that alone.", "The slab's two sides differ, so its energy and stress are their means, and any pair of numbers is in the order of the terminations.", "The slab's atoms weren't shaken in DFT, so any distortion that orders the orbitals at the face may have been missed. In our tests with a U on six faces whose ions have a choice of orbitals, shaking lowered two surface energies, by 12 and 23%.", "The slab is bare and stoichiometric. A learned potential (PET-OMat) chose its cut and starting positions, from which r²SCAN relaxed it, with its middle held. A reconstruction may have been missed, and no other thickness was tried.", "The values leave out spin–orbit coupling.", "The remaining notes are on the crystal's structure and ground state.", "Without a U, r²SCAN can turn an insulating oxide or halide with moments into a metal.", "r²SCAN can give a metal moments that are too large, or that the real one lacks, and can choose the wrong order."], "caution": "Some of these results are doubtful; see the notes after them.", "structure": {"cell": {"a": 9.59, "b": 5.534, "c": 9.67, "beta": 108.15}, "sites": [["Bi", "8f", 0.134, 0.2092, 0.6274], ["Mn", "4c", 0.25, 0.25, 0], ["Mn", "4e", 0, 0.243, 0.25], ["O", "8f", 0.0908, 0.1916, 0.0831], ["O", "8f", 0.1589, 0.4663, 0.3804], ["O", "8f", 0.1499, 0.0375, 0.8422]], "relaxed_in": "r²SCAN", "starting_structure": "a calculated one from the Materials Project", "slab": {"atoms": 40, "thickness_A": 18.4, "surface_cell": {"a": 5.53, "b": 5.54, "gamma": 120.0}}}, "values": {"mean_surface_energy_J_per_m2": 1.15, "work_function_eV": [3.17, 5.5], "mean_tensile_surface_stress_averaged_over_directions_N_per_m": 0.5, "outer_atoms_move_out_from_slab_middle_A": [{"Bi": -0.08, "O": -0.18}, {"O": -0.12}], "moment_within_spheres_of_topmost_atoms_μB": [{"Mn": 3.15}, {"Mn": 3.02}], "their_moment_within_spheres_in_the_crystal_μB": [{"Mn": 3.02}, {"Mn": 3.81}]}, "ground_state": {"method": "r²SCAN", "program": "dft", "energy_above_hull_meV_per_atom": 34, "magnetic_order": "ferromagnetic", "kind_of_order_is_decided_in_this_method": false}, "notes_on_the_results": {"notes": ["The slab has a gap of 0.14 eV, at whose middle the Fermi level is taken.", "The cut breaks 11.3 Mn–O (1.93 to 2.08 Å) and 3.8 Bi–O (2.25 Å) bonds per nm², besides 15.1 Bi–O (2.70 to 2.98 Å) contacts, for the two new faces together.", "In r²SCAN+U (U = 1.7 eV on Mn) the crystal has a gap of 0.31 eV. Here it's relaxed and cut without the U, which our slabs keep only for closed shells, or for magnets with a clear gap. The slab's d or f electrons may still have settled in other orbitals than the crystal's, which isn't checked directly.", "Another cut of this face gives 1.12 J/m², as the mean of its two sides.", "Another cut of this face gives 1.15 J/m².", "The remaining notes are on the crystal's structure and ground state.", "A state with opposed spins, which keeps the starting structure's unequal bonds, lies a little higher, and the real crystal may be in it."]}, "run_times": {"this_property": ["The learned potential PET-OMat, first guess at the structure, which DFT may not use (20 atoms): 11 s on 4 vCPUs (AMD EPYC).", "The learned potential PET-OMat, screening and relaxations of candidate slabs, 3 runs (at most 96 atoms): from 2.0 min (1 face) to 11 min (15 faces) on 16 vCPUs (AMD EPYC), summing to 17 min.", "r²SCAN relaxation in a fixed cell, 5 runs (spin-polarised, cell with vacuum): from 4.6 min (60 atoms, 28 k-points, 9 steps) to 13 min (80 atoms, 28 k-points, 10 steps) on 16 vCPUs (AMD EPYC), summing to 37 min.", "r²SCAN single point, 10 runs (spin-polarised): from 2.0 min (20 atoms, 800 k-points) to 11 min (40 atoms, 480 k-points) on 16 vCPUs, summing to 54 min.", "r²SCAN single point with band energies (40 atoms, 100 k-points, bands at 38 k-points, spin-polarised, cell with vacuum): 4.8 min on 16 vCPUs (AMD EPYC).", "Together these used 30 vCPU-hours.", "These runs were for 5 cuts of its faces together."]}}